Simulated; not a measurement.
{"formula": "LiYMgCl6", "space_group": "P-31c", "property": "spin–orbit splittings at the band edges", "method": {"name": "r²SCAN with spin–orbit coupling", "program": "dft", "known_error": "In our tests on 11 semiconductors with no atom heavier than tellurium, r²SCAN's split-off energies were typically 5% under the measured ones (in Carrier and Wei, arXiv:cond-mat/0403409), while its gaps are usually too narrow, and its spin splittings have had only one test against measurement (Sakano et al., arXiv:1205.3005)."}, "notes": ["The bands, and so the gap, were made self-consistent with spin–orbit coupling, with no atom moved.", "The crystal has an inversion, which with time reversal keeps every level twofold, so no band's spins are split.", "Coordinates of k are in the reciprocal axes of the conventional cell.", "The remaining notes are on the crystal's structure and ground state.", "The gap of a halide in r²SCAN is typically 25 to 35% too narrow, by our tests."], "structure": {"cell": {"a": 6.502, "c": 11.702}, "sites": [["Li", "2b", 0, 0, 0], ["Y", "2c", "1/3", "2/3", 0.25], ["Mg", "2d", "2/3", "1/3", 0.25], ["Cl", "12i", 0.0156, 0.35, 0.6274]], "relaxed_in": "r²SCAN", "starting_structure": "a calculated one from the Alexandria database"}, "values": {"r²SCAN_gap_without_the_coupling_eV": 5.29, "r²SCAN_gap_with_the_coupling_eV": 5.27, "valence_top_at": "Γ", "conduction_bottom_at": "near k = (0.67, −0.33, 0.17)", "valence_spin_splitting_meV": 0, "valence_spin_splitting_coefficient_α_eV_Å": 0, "conduction_spin_splitting_meV": 0, "conduction_spin_splitting_coefficient_α_eV_Å": 0}, "ground_state": {"method": "r²SCAN", "program": "dft", "energy_above_hull_meV_per_atom": 20, "magnetic_order": "none"}, "notes_on_the_results": {"notes": ["Without the coupling, neither edge is a threefold level that lies clear of the other bands, so no split-off energy is given."]}, "run_times": {"this_property": ["r²SCAN+SOC single point with band energies (18 atoms, 32 k-points, with a search for the band edges over many further k-points): 15 s on 16 vCPUs (Intel Xeon)."]}}